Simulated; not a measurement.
{"formula": "ZnSe", "space_group": "P6_3mc", "property": "dielectric response", "method": {"name": "r²SCAN perturbation theory, at 0 K", "program": "dft", "known_error": "In our tests against measurements, in r²SCAN, electronic permittivities of main-group and closed-shell compounds were typically 4% too high (65 crystals), and static ones under 20 were 4% off (85, mostly measured at room temperature)."}, "notes": ["The indices and the reflectance, at normal incidence, hold well below the gap and above the vibrations, and the polarisability is by Clausius and Mossotti's relation. A single permittivity is a mean over directions, and the single index and the reflectance follow from the mean electronic permittivity. The principal indices are listed lowest first, and the birefringence is their spread.", "Tensors have x along a and y in the plane of a and b, and a Born tensor is that of the atom at its site's listed position, with a row for each direction of the field. An element's sites are numbered in the structure's order.", "The listed frequencies are harmonic, at Γ and transverse, with each degenerate set given once. Stability away from Γ wasn't calculated.", "The static permittivity is for a cell that keeps its shape, so it leaves out any part from a piezoelectric strain.", "The remaining notes are on the crystal's structure and ground state.", "A crystal with this formula and space group has been made, but this one began from another, predicted structure, and needn't have the same arrangement of atoms.", "The gap in r²SCAN is typically 20 to 30% too narrow, by our tests."], "caution": "Some of these results are doubtful; see the notes after them.", "values": {"static_permittivity": 9.42, "electronic_permittivity": 6.38, "ionic_permittivity": 3.04, "refractive_index": 2.53, "principal_refractive_indices": [2.525, 2.525, 2.528], "birefringence": 0.002, "reflectance_below_the_gap": 0.187, "electronic_polarisability_Å3_per_formula_unit": 6.97, "static_permittivity_tensor": [[9.38, 0, 0], [0, 9.38, 0], [0, 0, 9.49]], "electronic_permittivity_tensor": [[6.38, 0, 0], [0, 6.38, 0], [0, 0, 6.39]], "born_charges_e": [{"site": "Zn1", "mean": 2.05}, {"site": "Zn2", "mean": 2.06}, {"site": "Zn3", "mean": 2.03, "tensor": [[2.01, 0, 0], [0, 2.01, 0], [0, 0, 2.08]]}, {"site": "Zn4", "mean": 2.05, "tensor": [[2.03, 0, 0], [0, 2.03, 0], [0, 0, 2.07]]}, {"site": "Se1", "mean": -2.05}, {"site": "Se2", "mean": -2.05, "tensor": [[-2.03, 0, 0], [0, -2.03, 0], [0, 0, -2.07]]}, {"site": "Se3", "mean": -2.04}, {"site": "Se4", "mean": -2.05, "tensor": [[-2.03, 0, 0], [0, -2.03, 0], [0, 0, -2.09]]}], "infrared_active_frequencies_cm-1": [44, 45, 55, 113, 114, 173, 202, 204, 205, 205, 206, 213, 236, 237], "permittivity_that_each_adds": [0.0, 0.0, 0.0, 0.0, 0.0, 0.0, 0.05, 1.03, 1.89, 0.03, 0.03, 0.0, 0.0, 0.0], "other_optical_frequencies_cm-1": [26, 27, 53, 53, 60, 60, 154, 154, 203, 205, 205, 206, 223, 223, 246, 246], "highest_polar_longitudinal_frequency_cm-1": 249}, "measured": ["Measured on ZnSe (F-43m): electronic permittivity 5.7.", "Measured on ZnSe (phase not stated): electronic permittivity 5.9 (optical dielectric constant).", "Measured on ZnSe (F-43m): electronic permittivity 5.9.", "Measured on ZnSe (zinc blende, F-43m): highest zone-centre phonon 205 cm⁻¹ (powder, 300 K, Raman scattering).", "Measured on ZnSe (zincblende, F-43m): highest zone-centre phonon 207 cm⁻¹ (Raman scattering).", "Measured on ZnSe (F-43m): refractive index 2.4 (at 2500 nm).", "Measured on ZnSe (F-43m): refractive index 2.44 (at 2300 nm).", "Measured on ZnSe (zincblende, F-43m): refractive index 2.66 (wavelength within 546-633 nm).", "Measured on ZnSe (cubic, F-43m): static permittivity 9.1 (300 K).", "Measured on ZnSe (phase not stated): static permittivity 9.1 (single crystal, low frequency, cubic).", "Measured on ZnSe (F-43m): static permittivity 8.8 (extrapolated to 0 K, capacitance).", "Measured on ZnSe (zincblende, F-43m): zone-centre LO phonon 253 cm⁻¹ (300 K).", "Measured on ZnSe (cubic, F-43m): zone-centre LO phonon 252 cm⁻¹ (bulk).", "Measured on ZnSe (F-43m): zone-centre LO phonon 252 cm⁻¹."], "structure": {"cell": {"a": 4.005, "c": 26.191}, "sites": [["Zn", "2a", 0, 0, 0], ["Zn", "2b", "1/3", "2/3", 0.1249], ["Zn", "2b", "1/3", "2/3", 0.3752], ["Zn", "2b", "1/3", "2/3", 0.75], ["Se", "2a", 0, 0, 0.0937], ["Se", "2b", "1/3", "2/3", 0.2185], ["Se", "2b", "1/3", "2/3", 0.4688], ["Se", "2b", "1/3", "2/3", 0.8439]], "relaxed_in": "r²SCAN", "starting_structure": "a guess, made by putting other elements into another crystal's structure, and relaxing or resizing it with learned potentials"}, "ground_state": {"method": "r²SCAN", "program": "dft", "energy_above_hull_meV_per_atom": 0, "magnetic_order": "none"}, "notes_on_the_results": {"notes": ["The k-mesh may be coarse for the vibrations. It wasn't refined further, since a small error in their forces would change the static permittivity by under 4%.", "Of the 3.04 that the ions add to the mean permittivity, 1.89 comes from the vibration at 205 cm⁻¹ (kinetic energy 54% Zn and 46% Se) and 1.03 from that at 204 cm⁻¹ (55% Zn and 45% Se). The polar vibrations' mean frequency, weighted by what each adds and taken over inverse squares, is 204 cm⁻¹.", "The lowest optical vibration's kinetic energy is 53% Se and 47% Zn, and the highest one's 54% Zn and 46% Se."]}, "run_times": {"this_property": ["r²SCAN DFPT Γ-point phonons, permittivity and Born charges with their ground state (16 atoms, 49 k-points, 200-point k-mesh for the density and further k-points of its own for the field's response): 93 s on 16 vCPUs (AMD EPYC)."]}}